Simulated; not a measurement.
{"formula": "UBe13", "space_group": "Fm-3c", "property": "electric field gradients and quadrupole couplings", "method": {"name": "r²SCAN", "program": "dft", "known_error": "In our tests on 74 crystals, none a known magnet or with a U, 83 quadrupole couplings lay typically 10% from the measured ones, but small ones can be far off, and in four salts with nearly degenerate d orbitals Fe's Mössbauer splittings were mostly 1.6 to 3 times too large."}, "notes": ["The gradients are for atoms at rest. Vzz is the tensor's principal value of largest size. A coupling is the size of eQVzz/h, for the isotope's tabulated quadrupole moment Q (Stone, IAEA, INDC(NDS)-0833, 2021). A site's number counts its element's sites in the structure's order.", "Spin–orbit coupling is left out, which can move the gradients at and beside U. In our tests it moved some heavy elements' by next to nothing, and Bi's in Bi₂Se₃ by over half.", "The gradients are those of the magnetic state, whose order, uneven filling of the orbitals or slight distortion can give a site a gradient or an asymmetry that the structure's symmetry forbids. Where it makes a site's atoms differ, the largest is given. An NQR line leaves out the hyperfine field of that order, which would split it.", "The remaining notes are on the crystal's structure and ground state.", "A partly filled 5f shell has several states in r²SCAN, and a calculation can end in one that is up to 0.1 eV per atom above the lowest, with another gap and another ranking of the magnetic orders. In our tests, r²SCAN's volumes for metals with moments on uranium ran from 4% too small to 7% too large.", "DFT can miss strong correlation in the 5f bands of uranium, so the real states at the Fermi level may be quite different.", "r²SCAN can give a metal moments that are too large, or that the real one lacks, and can choose the wrong order."], "caution": "The crystal's structure or ground state is in some doubt; see the notes after the results.", "values": {"sites": {"U": {"Vzz_1e21_V_per_m2": 0.0}, "Be1": {"Vzz_1e21_V_per_m2": 0.0}, "Be2": {"Vzz_1e21_V_per_m2": 0.14, "asymmetry": 0.19, "Vzz_axis": "along ⟨100⟩ (towards a neighbouring Be)", "isotope": "9Be", "quadrupole_coupling_size_MHz": 0.178, "highest_NQR_line_MHz": 0.09}}}, "structure": {"cell": {"a": 10.227}, "sites": [["U", "8a", 0.25, 0.25, 0.25], ["Be", "8b", 0, 0, 0], ["Be", "96i", 0, 0.1146, 0.1763]], "relaxed_in": "r²SCAN", "starting_structure": "a measured one from the Crystallography Open Database"}, "ground_state": {"method": "r²SCAN", "program": "dft", "energy_above_hull_meV_per_atom": 0, "magnetic_order": "antiferromagnetic"}, "notes_on_the_results": {"notes": ["The remaining notes are on the crystal's structure and ground state.", "The ground state's moments on uranium are the spins alone, without the orbital moments that spin–orbit coupling brings. The real moments on uranium, and their order, may be quite different, and in many such metals they vanish."]}, "run_times": {"this_property": ["r²SCAN single point with electric field gradients, 2 runs (28 atoms, spin-polarised): 13 s (6×6×6 k-mesh) and 24 s (7×7×7 k-mesh) on 16 vCPUs (AMD EPYC)."]}}